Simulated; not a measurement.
{"material": "ZrO2 with Mg on 3.12% of the cation sites and compensating vacancies on 1.56% of the O sites, as a (111) film at -2% biaxial strain", "series": ["Fluorite oxides with 1 Mg on cation sites and 1 anion vacancy, in a cell of 32 formula units, as a (111) film at -2% strain: the host changes", "ZrO2 with 1 X on cation sites and 1 anion vacancy, in a cell of 32 formula units, as a (111) film at -2% strain: the element X changes", "ZrO2 with 1 Mg on cation sites and 1 anion vacancy, in a cell of 32 formula units, as a (111) film: the strain changes", "ZrO2 with n Mg on cation sites and n anion vacancies, in a cell of 32 formula units, as a (111) film at -2% strain: the number n changes"], "method": "Plane-wave PAW DFT in our DFT code, with static nuclei, in a neutral periodic cell of 32 formula units, Zr31MgO63. Structures were searched with the learned potential PET-MAD, which also proposed the steps, and relaxed on r²SCAN+rVV10's forces at the k-point (¼, ¼, ¼). Values in r²SCAN, PBEsol and LDA are each relaxed again in that functional, on its own lattice, and HSE06's are single points on the r²SCAN+rVV10 structures. Energies, gaps and charges are taken on four k-points that include Γ, after a search for lower electronic states, which also tries spin in the main method, and in the others if the gap is narrow. A gap is between the last filled and the first empty level there, a defect's included. The smooth cutoff is centred at 570 eV, or 510 eV in HSE06. The film is a bulk cell with no surfaces, whose plane is held at this strain from the same composition's stress-free polar phase (positive is tensile). It can stretch and shear out of that plane. The polar phase's long axis is a, its polar and spacer layers alternate along b, and its polar axis is c. Space groups are those of the pure oxides. The starting state was tested for a plateau by relaxing its atoms further, towards 0.001 eV/Å, and then its cell if they moved, and any fall of over 0.5 meV per formula unit was kept. The reversed states and any minimum on a route weren't tested so. The cations are in one fixed quasi-random arrangement. Coordinations are Hoppe's effective ones, with their weighted bond lengths. The dopants' and vacancies' sites aren't searched again in the reversed state, so it can differ in energy. Uniform reversal is a climbing elastic band on which the rows of anions along c are held in step, as is the ions' net shift along a and b. The atoms are otherwise free. A barrier is its top over the starting state. That top wasn't tested for a second unstable direction, so a lower way may lie beside it. The polarisation is half the charge that a reversal moves along c, by Berry phases. Those phases, and the images' and the reversed state's energies, are at (¼, ¼, ¼). The steepest slope is the field along c at which the band's own path would run downhill throughout. Nothing is relaxed in a field, so it only estimates the intrinsic coercive field. Real films switch by nuclei and moving walls, at lower fields. The free path holds no atoms, and its barrier depends on the cell's size. It was searched with PET-MAD, on which its way between the saddles rests. The other methods have only the saddle that is highest in the main one.", "known_errors": ["The checks against measurements give mean differences, for r²SCAN+rVV10 unless another method is named. Our marks were set beforehand. A value's is in brackets, and changes between compositions or stresses have to be within 50% of their size, with 80% going the right way.", "The polarisation by the tetragonal route, against spontaneous ones inferred from Y-doped HfO2 films: 12% off on 3 values (mark 20%). This met our marks.", "That polarisation, against √3 times the remanent one of (111) HfO2 films with Ce, Y or Zr: 2.1 times as large on 5 values (mark 20%); the changes are 46% off; 2 of 2 go the right way. This missed our marks. A remanent value counts only the part of a film that is polar and switches.", "The steepest slope of a uniform reversal's energy against its polarisation, on the route where it's least, against the coercive fields along c of (111) HfO2 films with Ce, Y or Zr: 7.7 times as large on 5 values (mark 50%). This missed our marks. Films switch by nuclei and moving walls.", "Barriers have no measured values. Other dopants weren't checked, nor the effects of vacancies or strain.", "VASP's r²SCAN+rVV10 differs by 4% on 22 barriers (of 74 meV per formula unit on average).", "In undoped crystals, on 24 barriers (of 106 meV per formula unit on average), the differences from the RPA are 5% for r²SCAN+rVV10, 7% for r²SCAN, 5% for PBEsol, 9% for LDA and 12% for HSE06.", "The free path is searched twice, the second time harder, and the lower sound one is kept. ", "Our DFT code warns that the Berry phases' mesh is coarse, but 2×2×4 k-points changed 15 polarisations by 0.3% at most.", "Another quasi-random arrangement of the dopants changed 48 uniform barriers by 11% on average, and 37 meV per formula unit at most."], "doubts": ["Some of these results are doubtful; see the notes after them."], "starting_state": {"r²SCAN+rVV10": {"a_b_c_A": [5.217, 5.032, 5.06], "angles_deg": [88.4, 88.6, 88.5], "volume_per_cation_site_A3": 33.17, "by_element": {"Mg": {"coordination": 5.5, "bond_A": 2.085, "bader_charge_e": 1.77}, "Zr": {"coordination": 6.7, "bond_A": 2.13, "bader_charge_e": 2.68}, "O": {"coordination": 3.4, "bond_A": 2.128, "bader_charge_e": -1.35}}, "mean_anion_shifts_from_fluorite_A": {"tetragonal_along_a": 0.341, "polar_along_c": 0.286, "antipolar_along_c": 0.281}, "mean_stress_in_the_plane_GPa": -7.5}, "gap_eV": {"r²SCAN+rVV10": 4.02, "HSE06": 5.17}}, "uniform_reversal": {"by the tetragonal structure": {"motion": "The threefold oxygens go back through their fluorite sites, and the same layers end polar.", "barrier_meV_per_formula_unit": {"r²SCAN+rVV10": 26.6, "r²SCAN": 25.5, "PBEsol": 25.2, "HSE06": 24.1}, "polarisation_uC_per_cm2": {"r²SCAN+rVV10": 52.3, "r²SCAN": 50.5, "PBEsol": 52.9, "LDA": 54.2}, "steepest_slope_as_a_field_there_and_back_MV_per_cm": {"r²SCAN+rVV10": [7.5, 5.6], "r²SCAN": [6.7, 4.8], "PBEsol": [7.2, 5.4], "LDA": [8.2, 8.8]}, "reversed_state's_energy_meV_per_formula_unit": {"r²SCAN+rVV10": 10.0, "r²SCAN": 9.9, "PBEsol": 9.4, "LDA": 9.4}, "r²SCAN+rVV10": {"band": "It began as a straight one by the undistorted tetragonal structure, since a band by way of the relaxed tetragonal minimum was higher.", "polarisation_normal_to_the_film_uC_per_cm2": 31.3, "anions'_mean_travel_against_the_cations_A": 0.557, "effective_charge_of_an_anion_over_that_travel_e": -1.98, "images": {"charge_switched_uC_per_cm2": [0.0, 7.1, 15.0, 26.1, 32.9, 41.8, 51.6, 63.1, 73.0, 81.6, 90.3, 97.8, 104.7], "energy_meV_per_formula_unit": [0.0, 5.5, 17.6, 26.4, 23.4, 13.9, 5.4, 11.1, 22.5, 26.7, 14.5, 10.0], "largest_force_left_eV_per_A": 0.03}}, "top": {"r²SCAN+rVV10": {"a_b_c_A": [5.216, 5.05, 5.082], "angles_deg": [88.0, 88.3, 88.3], "volume_per_cation_site_A3": 33.42, "by_element": {"Mg": {"coordination": 5.5, "bond_A": 2.09, "bader_charge_e": 1.77}, "Zr": {"coordination": 6.4, "bond_A": 2.128, "bader_charge_e": 2.69}, "O": {"coordination": 3.3, "bond_A": 2.127, "bader_charge_e": -1.35}}, "mean_anion_shifts_from_fluorite_A": {"tetragonal_along_a": 0.293, "polar_along_c": -0.143, "antipolar_along_c": -0.124}, "mean_stress_in_the_plane_GPa": -5.7}, "gap_eV": {"r²SCAN+rVV10": 4.17, "HSE06": 5.29}}}, "with the layers changing roles": {"motion": "The spacer layers turn polar as the polar ones turn into spacers. Halfway is the Pbcn structure, or the tetragonal one where the antipolar shift vanishes.", "barrier_meV_per_formula_unit": {"r²SCAN+rVV10": 39.3, "r²SCAN": 35.2, "PBEsol": 37.6, "HSE06": 33.7}, "polarisation_uC_per_cm2": {"r²SCAN+rVV10": 53.8, "r²SCAN": 50.3, "PBEsol": 53.0, "LDA": 54.9}, "steepest_slope_as_a_field_there_and_back_MV_per_cm": {"r²SCAN+rVV10": [7.8, 5.1], "r²SCAN": [6.9, 3.7], "PBEsol": [7.2, 4.9], "LDA": [10.2, 8.2]}, "reversed_state's_energy_meV_per_formula_unit": {"r²SCAN+rVV10": 27.0, "r²SCAN": 26.3, "PBEsol": 27.3, "LDA": 29.4}, "antipolar_shift_near_halfway_A": {"r²SCAN+rVV10": 0.01, "r²SCAN": 0.01, "PBEsol": 0.01, "LDA": 0.01}, "r²SCAN+rVV10": {"polarisation_normal_to_the_film_uC_per_cm2": 32.1, "anions'_mean_travel_against_the_cations_A": 0.573, "effective_charge_of_an_anion_over_that_travel_e": -1.97, "images": {"charge_switched_uC_per_cm2": [0.0, 4.6, 9.3, 13.9, 18.5, 23.2, 28.9, 34.8, 41.5, 47.7, 54.6, 60.8, 66.6, 72.4, 78.1, 84.9, 88.4, 93.2, 98.1, 102.8, 107.6], "energy_meV_per_formula_unit": [0.0, 2.5, 8.2, 15.4, 21.7, 24.9, 25.1, 21.2, 14.7, 8.5, 6.3, 10.7, 18.8, 28.0, 35.5, 39.4, 36.0, 31.8, 28.5, 27.0], "largest_force_left_eV_per_A": 0.08}}, "top": {"r²SCAN+rVV10": {"a_b_c_A": [5.237, 5.047, 5.084], "angles_deg": [88.0, 88.1, 88.1], "volume_per_cation_site_A3": 33.54, "by_element": {"Mg": {"coordination": 5.2, "bond_A": 2.078, "bader_charge_e": 1.77}, "Zr": {"coordination": 6.3, "bond_A": 2.122, "bader_charge_e": 2.69}, "O": {"coordination": 3.3, "bond_A": 2.123, "bader_charge_e": -1.35}}, "mean_anion_shifts_from_fluorite_A": {"tetragonal_along_a": 0.313, "polar_along_c": -0.162, "antipolar_along_c": 0.152}, "mean_stress_in_the_plane_GPa": -6.3}, "gap_eV": {"r²SCAN+rVV10": 4.18, "HSE06": 5.3}}}, "across the cation planes": {"motion": "The threefold oxygens go on through a plane of cations, by the Pbcm structure. That moves charge the opposite way to the other two routes.", "barrier_meV_per_formula_unit": {"r²SCAN+rVV10": 111.5, "r²SCAN": 122.8, "PBEsol": 116.9, "LDA": 113.6, "HSE06": 141.7}, "polarisation_uC_per_cm2": {"r²SCAN+rVV10": 64.1, "r²SCAN": 65.4, "PBEsol": 64.1, "LDA": 64.7}, "steepest_slope_as_a_field_there_and_back_MV_per_cm": {"r²SCAN+rVV10": [12.7, 13.1], "r²SCAN": [13.5, 14.0], "PBEsol": [13.5, 13.8], "LDA": [13.5, 13.6]}, "reversed_state's_energy_meV_per_formula_unit": {"r²SCAN+rVV10": 0.1, "r²SCAN": 0.4, "PBEsol": 0.2, "LDA": -0.2}, "r²SCAN+rVV10": {"polarisation_normal_to_the_film_uC_per_cm2": 38.3, "anions'_mean_travel_against_the_cations_A": 0.677, "effective_charge_of_an_anion_over_that_travel_e": -1.99, "images": {"charge_switched_uC_per_cm2": [0.0, 8.1, 18.0, 31.3, 47.1, 64.5, 82.2, 97.9, 110.8, 120.5, 128.2], "energy_meV_per_formula_unit": [0.0, 6.1, 25.0, 58.1, 95.1, 111.5, 95.0, 58.4, 24.8, 5.8, 0.1], "largest_force_left_eV_per_A": 0.07}}, "top": {"r²SCAN+rVV10": {"a_b_c_A": [5.239, 4.994, 4.993], "angles_deg": [89.6, 89.0, 88.7], "volume_per_cation_site_A3": 32.64, "by_element": {"Mg": {"coordination": 5.0, "bond_A": 2.01, "bader_charge_e": 1.76}, "Zr": {"coordination": 6.1, "bond_A": 2.116, "bader_charge_e": 2.67}, "O": {"coordination": 3.1, "bond_A": 2.102, "bader_charge_e": -1.34}}, "mean_anion_shifts_from_fluorite_A": {"tetragonal_along_a": 0.359, "polar_along_c": 0.617, "antipolar_along_c": 0.617}, "mean_stress_in_the_plane_GPa": -5.3}, "gap_eV": {"r²SCAN+rVV10": 3.84, "HSE06": 4.95}}}}, "easiest_uniform_route": {"r²SCAN+rVV10": "by the tetragonal structure", "r²SCAN": "by the tetragonal structure", "PBEsol": "by the tetragonal structure", "HSE06": "by the tetragonal structure"}, "lowest_free_path_found": {"search": "PET-MAD relaxed 14 paths, towards 3 reversed states. The one that was kept, by its r²SCAN+rVV10 top, began as the route by the tetragonal structure, taken as a moving front. It has 2 high summits in PET-MAD, of which r²SCAN+rVV10 refined 1.", "barrier_meV_per_formula_unit": {"r²SCAN+rVV10": 19.6, "r²SCAN": 18.8, "PBEsol": 18.1, "LDA": 14.4, "HSE06": 17.5}, "note": "Its rows of oxygen are in step at its top, as at a saddle of uniform reversal, though a single atom can lead the motion there. That top is lower than the bands above found.", "r²SCAN+rVV10": {"barrier_eV_per_cell": 0.63, "rows_of_oxygen_at_the_top": {"under a fifth of the way": 1, "on their way": 7, "over four fifths of the way": 0}}, "top": {"r²SCAN+rVV10": {"a_b_c_A": [5.199, 5.067, 5.088], "angles_deg": [87.7, 88.5, 88.3], "volume_per_cation_site_A3": 33.46, "by_element": {"Mg": {"coordination": 5.1, "bond_A": 2.065, "bader_charge_e": 1.77}, "Zr": {"coordination": 6.5, "bond_A": 2.13, "bader_charge_e": 2.69}, "O": {"coordination": 3.3, "bond_A": 2.13, "bader_charge_e": -1.35}}, "mean_anion_shifts_from_fluorite_A": {"tetragonal_along_a": 0.295, "polar_along_c": 0.154, "antipolar_along_c": 0.118}, "mean_stress_in_the_plane_GPa": -5.2}, "gap_eV": {"r²SCAN+rVV10": 4.21, "HSE06": 5.35}}}, "changes": {"from": "ZrO2 with Mg on 3.12% of the cation sites and compensating vacancies on 1.56% of the O sites, as a (111) film at 0% biaxial strain", "the barrier to uniform reversal by the tetragonal structure, in meV per formula unit": {"r²SCAN+rVV10": -4.6, "r²SCAN": -5.7, "PBEsol": -5.3, "HSE06": -6.5, "methods_agree_on_the_sign": "yes"}, "the barrier to uniform reversal with the layers changing roles, in meV per formula unit": {"r²SCAN+rVV10": -3.4, "r²SCAN": -5.8, "PBEsol": -4.4, "LDA": -2.0, "HSE06": -6.9, "methods_agree_on_the_sign": "too close to tell"}, "the barrier to uniform reversal across the cation planes, in meV per formula unit": {"r²SCAN+rVV10": -16.2, "r²SCAN": -15.4, "PBEsol": -14.6, "LDA": -16.9, "HSE06": -15.0, "methods_agree_on_the_sign": "yes"}, "the barrier on the lowest free path found, in meV per formula unit": {"r²SCAN+rVV10": -9.0, "r²SCAN": -10.5, "PBEsol": -9.9, "LDA": -8.5, "HSE06": -11.8, "methods_agree_on_the_sign": "yes"}, "the polarisation that reverses by the tetragonal structure, in μC/cm²": {"r²SCAN+rVV10": 3.2, "r²SCAN": 3.3, "PBEsol": 3.0, "LDA": 2.7, "methods_agree_on_the_sign": "yes"}, "the polarisation that reverses across the cation planes, in μC/cm²": {"r²SCAN+rVV10": -1.5, "r²SCAN": -1.6, "PBEsol": -1.4, "LDA": -0.8, "methods_agree_on_the_sign": "yes"}}, "r²SCAN+rVV10_structure_at_the_top_by_the_tetragonal_structure": {"cell_A": [[10.429, 0.183, 0.178], [0.117, 10.098, 0.178], [0.117, 0.183, 10.161]], "fractional_positions": {"Mg": "0.9929 0.0174 0.0421", "Zr": "0.9924 0.0045 0.5285; 0.0028 0.2399 0.2743; 0.0125 0.2355 0.7858; 0.9868 0.5074 0.0282; 0.9931 0.4926 0.5137; 0.0045 0.7517 0.2718; 0.0212 0.7296 0.7619; 0.2555 0.0079 0.2784; 0.2608 0.0085 0.7883; 0.2396 0.2485 0.0302; 0.2389 0.2505 0.5312; 0.2530 0.5099 0.2800; 0.2678 0.5084 0.7849; 0.2338 0.7550 0.0307; 0.2490 0.7565 0.5257; 0.4904 0.0066 0.0279; 0.4874 0.0061 0.5280; 0.5047 0.2426 0.2765; 0.5079 0.2492 0.7780; 0.4870 0.5107 0.0319; 0.4874 0.4979 0.5194; 0.5050 0.7439 0.2811; 0.5136 0.7445 0.7741; 0.7601 0.0051 0.2759; 0.7515 0.0157 0.7727; 0.7434 0.2441 0.0270; 0.7442 0.2554 0.5245; 0.7555 0.5073 0.2812; 0.7663 0.5098 0.7798; 0.7387 0.7470 0.0357; 0.7529 0.7549 0.5287", "O": "0.1429 0.1243 0.1584; 0.1054 0.1207 0.4046; 0.1444 0.1109 0.6532; 0.1141 0.1117 0.9091; 0.0800 0.3617 0.1261; 0.1509 0.3692 0.3835; 0.0790 0.3519 0.6273; 0.1718 0.3522 0.8683; 0.1356 0.6176 0.1478; 0.1052 0.6229 0.3983; 0.1540 0.6172 0.6500; 0.1146 0.6072 0.8990; 0.0871 0.8662 0.1309; 0.1580 0.8658 0.3795; 0.0927 0.8583 0.6234; 0.1508 0.8559 0.8712; 0.3922 0.1383 0.1513; 0.3530 0.1340 0.4012; 0.3933 0.1379 0.6523; 0.3604 0.1401 0.9023; 0.3271 0.4005 0.1223; 0.4042 0.3886 0.3750; 0.3308 0.3942 0.6258; 0.4235 0.4010 0.8754; 0.3866 0.6420 0.1536; 0.3543 0.6326 0.3999; 0.4050 0.6346 0.6495; 0.3606 0.6442 0.9014; 0.3316 0.8998 0.1209; 0.4082 0.8877 0.3830; 0.3391 0.8919 0.6315; 0.4215 0.8977 0.8729; 0.6401 0.1105 0.1490; 0.6060 0.1146 0.3994; 0.6418 0.1232 0.6480; 0.6083 0.1186 0.9009; 0.5795 0.3523 0.1195; 0.6519 0.3617 0.3756; 0.5838 0.3627 0.6258; 0.6749 0.3532 0.8665; 0.6341 0.6108 0.1523; 0.6064 0.6164 0.4026; 0.6558 0.6266 0.6531; 0.6134 0.6152 0.9019; 0.5816 0.8554 0.1264; 0.6620 0.8568 0.3741; 0.5972 0.8707 0.6299; 0.6800 0.8616 0.8787; 0.8870 0.1431 0.1539; 0.8544 0.1284 0.4026; 0.8935 0.1373 0.6499; 0.8624 0.1134 0.9006; 0.8247 0.4003 0.1186; 0.9013 0.3829 0.3765; 0.8286 0.3983 0.6203; 0.9204 0.3934 0.8756; 0.8874 0.6362 0.1528; 0.8537 0.6302 0.4001; 0.9063 0.6271 0.6442; 0.8667 0.6540 0.8960; 0.8368 0.8919 0.1196; 0.9059 0.8846 0.3900; 0.8518 0.8817 0.6533"}}, "notes_on_the_results": {"doubts": ["The free path reaches the same state as the route by the tetragonal structure over a lower top whose rows are also in step, so that band's barrier may be only an upper bound. The rest of the free path needn't be uniform, though."]}, "run_times": ["tighter r²SCAN+rVV10 relaxations of the phases in our DFT code, 5 runs (95 atoms): 39 to 397 s each on 8 vCPUs (AMD EPYC, Intel Xeon).", "one route's r²SCAN+rVV10 relaxations and elastic bands in our DFT code, with starts and steps from PET-MAD, 4 runs (95 atoms): 532 to 1,303 s each on 8 vCPUs (AMD EPYC, Intel Xeon).", "a search for paths with PET-MAD, and its r²SCAN+rVV10 saddles in our DFT code, 2 runs (95 atoms): 1,707 to 2,863 s each on 16 vCPUs (Intel Xeon).", "r²SCAN+rVV10 single points in our DFT code, with a search for lower electronic states and Bader charges (95 atoms): 2,094 s on 8 vCPUs (Intel Xeon).", "the phases, bands and saddle relaxed again in r²SCAN, in our DFT code, with steps from PET-MAD (95 atoms): 3,094 s on 8 vCPUs (Intel Xeon).", "tighter r²SCAN relaxations of the phases in our DFT code (95 atoms): 303 s on 8 vCPUs (AMD EPYC).", "r²SCAN single points in our DFT code, with a search for lower electronic states (95 atoms): 846 s on 8 vCPUs (AMD EPYC).", "the phases, bands and saddle relaxed again in PBEsol, in our DFT code, with steps from PET-MAD (95 atoms): 1,099 s on 8 vCPUs (Intel Xeon).", "tighter PBEsol relaxations of the phases in our DFT code (95 atoms): 167 s on 8 vCPUs (Intel Xeon).", "PBEsol single points in our DFT code, with a search for lower electronic states (95 atoms): 128 s on 8 vCPUs (Intel Xeon).", "the phases, bands and saddle relaxed again in LDA, in our DFT code, with steps from PET-MAD (95 atoms): 1,296 s on 8 vCPUs (Intel Xeon).", "tighter LDA relaxations of the phases in our DFT code (95 atoms): 171 s on 8 vCPUs (Intel Xeon).", "LDA single points in our DFT code, with a search for lower electronic states (95 atoms): 182 s on 8 vCPUs (Intel Xeon).", "HSE06 single points in our DFT code, with a search for lower electronic states (95 atoms): 4,556 s on 16 vCPUs (Intel Xeon).", "r²SCAN+rVV10 single points in our DFT code, with a search for lower electronic states and Berry phases (95 atoms): 4,926 s on 8 vCPUs (Intel Xeon).", "r²SCAN single points in our DFT code, with a search for lower electronic states and Berry phases (95 atoms): 5,329 s on 8 vCPUs (Intel Xeon).", "PBEsol single points in our DFT code, with a search for lower electronic states and Berry phases (95 atoms): 635 s on 8 vCPUs (Intel Xeon).", "LDA single points in our DFT code, with a search for lower electronic states and Berry phases (95 atoms): 1,255 s on 8 vCPUs (Intel Xeon)."]}